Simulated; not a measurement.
{"material": "amorphous SiO₂/largely crystalline HfO₂ with an oxide layer of 50% Gd and 50% Yb", "family": "dipole layers between amorphous silica and largely crystalline hafnia", "design": {"dopant": "Gd", "codopant": "Yb", "share": 50}, "added_cations_1e14_per_cm2": {"Gd": 3.63, "Yb": 3.63}, "method": "Learned potentials made this structure. NEP89 quenched the two films, and PET-MAD relaxed them, and then, with every mass set to 25 u, melted the middle of the stack at 5000 K, held it at 3200 K for 4.5 ps, cooled it to 1400 K in 9 ps and then to 100 K, and relaxed it. r²SCAN in VASP at 420 eV (PAW, Γ point, dipole correction) then relaxed it for up to 12 steps, towards 0.12 eV/Å. Atoms tagged 0 stayed where the potentials put them, and those tagged 2 moved as one body. A threshold shift is the vacuum step of a blank, which is the same stack with a layer of HfO₂, less this stack's. The learned potential is poor for open 4f shells, so it melted Y in place of Gd, and only the DFT relaxation tells the two apart. There Gd is trivalent, with its 4f electrons held in the core, so their levels are left out of the gap. The learned potential is poor for open 4f shells, so it melted Lu in place of Yb, and only the DFT relaxation tells the two apart. There Yb is trivalent, with its 4f electrons held in the core, so their levels are left out of the gap. Our DFT code has no PAW file of Eu, Gd or Yb with 4f in the core, so VASP calculated these cells. The undoped ones are our DFT code's.", "check_against_measurements": "This method missed its check: for six elements, differences between mean shifts were 0.32 V off, where 0.25 was allowed and predicting no change gives 0.44. That supports a large change's direction, and not its size. The other quantities are unchecked. Measured with Gd alone, in other stacks: about −0.35 V from a cap of unknown dose, though +0.11 V without the gate's silicon overlayer (Caraveo-Frescas et al., Applied Physics Letters, 2012). No measured shift was compared for Yb.", "limits": "There is no silicon channel, gate metal or fixed charge, and the layer was put at the interface by hand. The potentials have no explicit long-range electrostatics. PET-MAD's energies favour large dipoles more than r²SCAN's do, so it probably exaggerates differences between layers. The slab's free faces can set its gap. The melt's height is fixed by an assumed volume for each oxide, which the added thickness mostly repeats.", "note": "This is one small glass. Its step scatters from glass to glass by 0.6 to 1.2 V, depending on the layer, so only the mean of many is a prediction. A state's shares are of its weight inside VASP's PAW spheres, and another division would give other shares.", "zero_of_the_shifts": "The blank only adds HfO₂ to HfO₂, which should shift nothing, yet its vacuum step lies 0.26 ± 0.05 V from that of the stack with no layer, for an unknown cause. So the zero of these shifts is unsure by about that much, and those from the blank were mostly more negative than the measured ones.", "threshold_shift_of_all_cells_V": {"mean": -0.424, "standard_error": 0.083, "cells": 128, "mean_from_the_stack_with_no_layer": -0.159}, "r2SCAN": {"vacuum_step_hafnia_less_silica_eV": -1.046, "slab_gap_eV": 3.829, "highest_filled_state_shares": {"O": 0.93, "Si": 0.0, "Hf": 0.06, "Yb": 0.0, "Gd": 0.01}, "lowest_empty_state_shares": {"O": 0.15, "Si": 0.0, "Hf": 0.83, "Yb": 0.01, "Gd": 0.01}, "threshold_shift_V": -0.22, "largest_force_left_eV_per_angstrom": 0.173, "dopants": {"Gd": {"effective_coordination_number": 5.17, "oxygen_bond_angstrom": 2.289, "share_of_its_oxygens_on_Si": 0.33, "share_of_its_oxygens_on_Hf": 0.56}, "Yb": {"effective_coordination_number": 5.47, "oxygen_bond_angstrom": 2.22, "share_of_its_oxygens_on_Si": 0.56, "share_of_its_oxygens_on_Hf": 0.39}}, "Si_O_Si_bridges": 42, "oxygens_on_one_Si": 12, "O_O_bonds": 0}, "structure_from_the_learned_potentials": {"cell_angstrom": [10.5, 10.5, 29.0], "elements": "O O Si O O O O O O Si Si O Si Si Si O O O Si O O O Si O O O Si Si O O Si O O O Si O Si O O Si O O O O O Si O Si O Si Si O O Si Si Si O O O O O Si O O O O Si Si O O O O Hf O O Hf Hf O O Hf O O O Hf O O O O O O O O O Hf O O O Hf Hf O O Hf O Hf O O Hf O Hf O Hf O O O Hf O Hf Hf O O O O O Hf Hf O Hf Hf Hf Hf O O O O O O Hf O O O O Hf O O Yb Yb Gd Gd O Gd O O O O O O O O O O Yb Gd Yb O", "tags": "01111011100000101111101111100001011011100010001001100011011011101101010121122121111122211211222211222111122221212111122222112112111111221122222211111111111111111111", "positions_angstrom": [[4.499, 5.243, 8.038], [2.025, 2.447, 9.65], [6.891, 6.494, 13.973], [7.288, 1.066, 14.661], [3.571, 0.139, 13.892], [5.368, 9.921, 7.867], [9.652, 0.329, 14.114], [1.746, 2.581, 12.367], [1.056, 7.309, 16.016], [0.792, 3.009, 8.688], [7.914, 2.068, 6.414], [8.447, 5.785, 8.547], [2.76, 0.124, 5.673], [0.438, 2.083, 5.903], [7.891, 7.148, 9.2], [2.792, 8.955, 5.26], [3.942, 7.014, 10.133], [8.397, 8.502, 8.364], [3.235, 7.278, 11.563], [9.543, 1.776, 12.056], [0.301, 9.31, 9.596], [0.823, 3.657, 5.519], [3.236, 9.014, 13.971], [6.103, 0.814, 9.879], [8.716, 7.696, 10.539], [7.816, 2.6, 10.367], [2.469, 1.822, 11.1], [3.788, 9.513, 8.061], [1.086, 4.467, 7.969], [6.609, 2.054, 5.409], [2.963, 7.455, 6.091], [6.304, 6.882, 9.307], [4.731, 3.863, 5.783], [4.924, 3.91, 13.276], [4.976, 5.943, 9.467], [4.02, 1.155, 5.255], [4.898, 5.115, 12.223], [1.586, 8.942, 13.893], [8.538, 10.422, 10.272], [8.201, 5.135, 7.09], [9.337, 1.757, 5.66], [6.716, 5.608, 6.521], [9.089, 4.364, 11.989], [8.079, 3.522, 7.118], [2.84, 0.066, 7.293], [6.01, 0.874, 8.283], [5.132, 4.798, 10.626], [5.057, 2.26, 5.941], [9.622, 5.495, 6.32], [9.218, 3.032, 11.066], [7.468, 1.056, 10.709], [3.342, 8.028, 7.568], [1.396, 0.926, 5.213], [5.08, 5.308, 6.508], [1.731, 9.432, 10.381], [9.013, 4.407, 13.644], [7.493, 1.018, 7.604], [1.708, 0.278, 11.336], [3.293, 5.765, 12.274], [1.676, 6.366, 6.108], [5.994, 6.258, 12.594], [8.533, 1.382, 13.517], [10.136, 3.257, 9.766], [4.261, 6.503, 5.71], [3.124, 9.611, 9.561], [10.354, 5.288, 14.068], [0.707, 5.04, 6.457], [9.195, 9.075, 9.707], [0.707, 1.94, 7.485], [4.006, 1.722, 11.446], [5.08, 1.998, 7.554], [7.207, 1.004, 12.322], [8.895, 4.699, 22.248], [7.064, 3.626, 18.82], [3.526, 6.707, 17.753], [3.644, 2.112, 23.353], [7.144, 2.113, 23.355], [10.39, 0.733, 17.507], [5.393, 6.061, 23.728], [10.466, 7.275, 19.857], [0.249, 5.897, 18.579], [5.575, 9.942, 20.204], [4.988, 4.9, 20.03], [0.829, 9.086, 16.848], [0.14, 8.836, 21.972], [8.896, 3.257, 23.777], [3.643, 8.835, 21.969], [1.953, 10.28, 20.14], [8.922, 4.881, 20.18], [3.648, 6.113, 21.77], [7.319, 0.555, 18.29], [5.623, 7.466, 19.361], [7.138, 8.834, 21.97], [8.888, 9.948, 22.255], [7.142, 6.115, 21.77], [8.889, 0.813, 23.728], [2.042, 4.629, 20.103], [0.053, 3.91, 19.365], [5.391, 9.951, 22.258], [7.148, 3.585, 21.962], [1.893, 3.254, 23.771], [7.138, 9.019, 19.204], [1.471, 2.527, 15.063], [3.839, 0.177, 19.455], [9.297, 2.202, 19.701], [0.144, 6.115, 21.768], [5.396, 4.701, 22.246], [5.392, 0.816, 23.734], [0.14, 7.358, 23.358], [8.822, 9.996, 20.182], [3.642, 7.359, 23.358], [6.852, 8.794, 17.178], [8.888, 8.503, 23.782], [2.996, 5.041, 15.172], [6.968, 5.595, 19.294], [1.983, 7.486, 20.076], [5.23, 7.581, 16.911], [0.142, 2.112, 23.352], [1.892, 6.059, 23.724], [3.646, 3.583, 21.96], [1.892, 0.812, 23.725], [0.14, 0.864, 21.768], [3.428, 3.972, 17.585], [7.196, 1.926, 19.692], [7.138, 7.359, 23.359], [6.172, 5.786, 17.469], [1.424, 2.001, 17.028], [1.892, 9.946, 22.253], [0.05, 0.515, 19.595], [3.494, 3.285, 19.372], [4.998, 1.973, 19.735], [4.794, 2.164, 15.443], [4.206, 9.452, 17.918], [3.243, 1.415, 17.916], [3.65, 0.864, 21.771], [1.892, 8.502, 23.781], [3.738, 6.705, 19.749], [8.312, 7.361, 19.413], [7.139, 0.865, 21.771], [0.144, 3.584, 21.958], [5.389, 8.506, 23.787], [1.896, 4.698, 22.246], [8.892, 6.061, 23.726], [5.394, 3.259, 23.773], [4.036, 0.296, 16.18], [1.789, 4.209, 13.753], [5.193, 1.673, 13.307], [8.252, 0.07, 16.292], [0.404, 3.707, 17.383], [1.819, 5.526, 16.963], [7.629, 5.027, 14.219], [5.764, 6.608, 15.142], [1.428, 2.276, 19.325], [0.19, 8.955, 18.717], [3.993, 8.644, 15.378], [8.096, 7.542, 13.908], [1.816, 7.998, 11.196], [8.972, 2.886, 14.173], [9.63, 8.947, 15.951], [1.885, 0.131, 16.022], [10.177, 7.658, 14.337], [4.922, 4.308, 15.827], [1.218, 0.782, 13.728], [3.894, 8.27, 12.667]]}, "structure_after_r2SCAN": {"cell_angstrom": [10.5, 10.5, 29.0], "elements": "O O Si O O O O O O Si Si O Si Si Si O O O Si O O O Si O O O Si Si O O Si O O O Si O Si O O Si O O O O O Si O Si O Si Si O O Si Si Si O O O O O Si O O O O Si Si O O O O Hf O O Hf Hf O O Hf O O O Hf O O O O O O O O O Hf O O O Hf Hf O O Hf O Hf O O Hf O Hf O Hf O O O Hf O Hf Hf O O O O O Hf Hf O Hf Hf Hf Hf O O O O O O Hf O O O O Hf O O Yb Yb Gd Gd O Gd O O O O O O O O O O Yb Gd Yb O", "tags": "01111011100000101111101111100001011011100010001001100011011011101101010121122121111122211211222211222111122221212111122222112112111111221122222211111111111111111111", "positions_angstrom": [[4.499, 5.243, 8.038], [2.051, 2.448, 9.566], [6.397, 6.718, 13.818], [6.778, 1.269, 14.609], [3.023, 0.203, 13.766], [5.368, 9.921, 7.867], [9.166, 0.458, 14.122], [1.686, 2.602, 12.231], [0.475, 7.597, 15.819], [0.792, 3.009, 8.688], [7.914, 2.068, 6.414], [8.447, 5.785, 8.547], [2.76, 0.124, 5.673], [0.438, 2.083, 5.903], [7.845, 7.109, 9.247], [2.792, 8.955, 5.26], [3.873, 7.032, 10.084], [8.203, 8.513, 8.414], [2.966, 7.284, 11.399], [9.521, 1.922, 12.148], [0.165, 9.407, 9.387], [0.823, 3.657, 5.519], [2.639, 9.091, 13.753], [6.074, 0.819, 9.868], [8.75, 7.677, 10.532], [7.863, 2.572, 10.277], [2.403, 1.78, 11.01], [3.788, 9.513, 8.061], [1.086, 4.467, 7.969], [6.609, 2.054, 5.409], [2.963, 7.455, 6.091], [6.288, 6.76, 9.426], [4.731, 3.863, 5.783], [4.484, 3.958, 13.271], [4.898, 5.909, 9.494], [4.02, 1.155, 5.255], [4.51, 5.117, 12.167], [1.008, 9.058, 13.534], [8.465, 10.385, 10.411], [8.201, 5.135, 7.09], [9.337, 1.757, 5.66], [6.716, 5.608, 6.521], [8.935, 4.464, 11.912], [8.079, 3.522, 7.118], [2.84, 0.066, 7.293], [6.01, 0.874, 8.283], [4.873, 4.718, 10.614], [5.057, 2.26, 5.941], [9.622, 5.495, 6.32], [9.191, 3.09, 11.058], [7.412, 1.083, 10.711], [3.342, 8.028, 7.568], [1.396, 0.926, 5.213], [5.08, 5.308, 6.508], [1.586, 9.465, 10.212], [8.625, 4.598, 13.553], [7.493, 1.018, 7.604], [1.528, 0.304, 11.171], [2.908, 5.758, 12.083], [1.676, 6.366, 6.108], [5.512, 6.35, 12.47], [8.107, 1.547, 13.568], [10.185, 3.316, 9.813], [4.261, 6.503, 5.71], [3.058, 9.622, 9.527], [9.961, 5.447, 14.059], [0.707, 5.04, 6.457], [9.096, 9.093, 9.686], [0.707, 1.94, 7.485], [3.931, 1.6, 11.328], [5.08, 1.998, 7.554], [7.036, 1.184, 12.285], [7.877, 4.776, 21.939], [6.049, 3.713, 18.54], [2.684, 6.589, 17.471], [2.626, 2.189, 23.044], [6.126, 2.19, 23.046], [9.596, 0.812, 17.254], [4.375, 6.138, 23.42], [9.5, 7.334, 19.536], [-0.724, 5.961, 18.243], [4.556, 10.0, 19.929], [3.988, 4.97, 19.749], [0.093, 9.277, 16.742], [-0.878, 8.912, 21.663], [7.878, 3.333, 23.468], [2.625, 8.911, 21.66], [0.926, 10.361, 19.871], [7.932, 4.945, 19.88], [2.63, 6.19, 21.461], [6.315, 0.633, 18.074], [4.686, 7.514, 19.103], [6.12, 8.91, 21.662], [7.87, 10.024, 21.946], [6.124, 6.191, 21.461], [7.871, 0.89, 23.419], [1.039, 4.709, 19.827], [-0.929, 3.98, 19.03], [4.373, 10.028, 21.949], [6.13, 3.661, 21.653], [0.875, 3.331, 23.462], [6.152, 9.092, 19.017], [0.869, 2.736, 14.815], [2.812, 0.23, 19.249], [8.308, 2.29, 19.375], [-0.874, 6.192, 21.46], [4.378, 4.778, 21.938], [4.374, 0.893, 23.425], [-0.878, 7.435, 23.049], [7.821, 10.099, 19.905], [2.624, 7.436, 23.049], [5.874, 8.894, 17.007], [7.87, 8.579, 23.474], [2.417, 5.184, 14.941], [6.023, 5.667, 19.074], [1.004, 7.553, 19.71], [4.378, 7.593, 16.663], [-0.876, 2.188, 23.043], [0.873, 6.136, 23.416], [2.628, 3.66, 21.651], [0.874, 0.889, 23.416], [-0.878, 0.941, 21.46], [2.303, 3.884, 17.303], [6.179, 2.029, 19.427], [6.12, 7.435, 23.05], [5.322, 5.836, 17.232], [0.641, 2.16, 16.741], [0.873, 10.023, 21.944], [-0.942, 0.626, 19.323], [2.49, 3.34, 19.158], [4.027, 2.071, 19.533], [4.163, 2.129, 15.435], [3.05, 9.404, 17.774], [2.338, 1.447, 17.739], [2.632, 0.941, 21.462], [0.874, 8.578, 23.472], [2.773, 6.791, 19.431], [7.351, 7.44, 19.17], [6.121, 0.941, 21.463], [-0.874, 3.661, 21.649], [4.371, 8.582, 23.478], [0.878, 4.775, 21.938], [7.874, 6.138, 23.418], [4.376, 3.335, 23.464], [3.252, 0.309, 16.061], [1.375, 4.332, 13.442], [4.821, 1.708, 13.324], [7.489, 0.047, 16.208], [-0.581, 3.717, 17.084], [0.855, 5.575, 16.536], [7.265, 5.319, 14.019], [5.264, 6.85, 14.966], [0.469, 2.378, 19.073], [-0.825, 9.063, 18.495], [3.255, 8.678, 15.21], [7.526, 7.838, 13.649], [1.577, 7.967, 10.898], [8.421, 3.091, 14.086], [8.936, 8.985, 15.795], [1.109, 0.281, 15.756], [9.619, 7.899, 14.132], [4.174, 4.288, 15.83], [0.69, 0.939, 13.483], [3.442, 8.307, 12.566]]}, "run_times": ["melt and quench of 2 cells with the learned potential PET-MAD, 64 runs (164 atoms): 2,868 to 4,470 s each on 4 vCPUs (AMD EPYC, Intel Xeon).", "r²SCAN relaxation in VASP, 128 runs (164 atoms): 917 to 5,126 s each on 16 vCPUs (AMD EPYC, Intel Xeon).", "HSE06 single point in VASP, 4 runs (164 atoms): 1,371 to 2,022 s each on 16 vCPUs (AMD EPYC, Intel Xeon)."]}